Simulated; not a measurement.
{"formula": "W3Mo3Al2", "space_group": "R32", "property": "relaxed structure and formation energy", "method": {"name": "r²SCAN", "program": "our DFT code", "known_error": "On alloys and other crystals with few anions or none in our tests, it missed measured formation enthalpies by 0.05 eV per atom and volumes by 1.5% on average. Its competing phases and elements may have used any of our builds. Put on one zero, their energies agreed within 0.13 meV per atom in nine of ten, but about one magnetic run in fifty ended in another state."}, "notes": ["A learned potential took the relaxation's first steps, and DFT finished it. No distortion of lower symmetry was looked for, except any that an order of spins or orbitals brings, so the crystal may be unstable against one.", "The values with spin–orbit coupling rest on a further run, with no atom moved. All the others leave it out. In our tests on six compounds, our DFT code and VASP differed by 0.01 eV per atom on average in the coupling's effect on the formation energy.", "The hull is built from a list of measured and predicted phases of these elements, in the same method. Most of those were relaxed by a learned potential and then loosely by DFT, which in a few left the potential's cell as it was.", "In our tests the cohesive energies of 22 transition metals missed by 0.4 eV per atom on average, and a compound carries its elements' errors in proportion.", "The states at the Fermi level are averaged over about 0.1 eV.", "The formation energy is relative to bcc W, bcc Mo and fcc Al.", "Our list of phases has no other structure of this formula, so none was compared."], "values": {"formation_energy_eV_per_atom": -0.169, "energy_above_hull_meV_per_atom": 14, "cohesive_energy_eV_per_atom": 6.17, "band_gap_eV": 0.0, "states_at_fermi_level_per_eV_per_atom": 0.44, "unenhanced_sommerfeld_coefficient_mJ_per_K2_per_mol_of_atoms": 1.05, "density_g_per_cm3": 12.16, "volume_Å3_per_atom": 15.25, "magnetic_order": "none", "formation_energy_with_spin_orbit_eV_per_atom": -0.157, "band_gap_with_spin_orbit_eV": 0.0, "states_at_fermi_level_with_spin_orbit_per_eV_per_atom": 0.44, "dimensions_of_bonding": 3, "is_polar": false, "nearest_neighbours_Å": {"W–Mo": 2.48, "Mo–Al": 2.77}, "neighbours": {"W": "6 Mo (2 at 2.48, 2 at 3.02 and 2 at 3.05 Å), 4 Al at 2.78 Å and 4 W (2 at 3.02 and 2 at 3.04 Å)", "Mo": "6 W (2 at 2.48, 2 at 3.02 and 2 at 3.05 Å), 4 Al at 2.77 Å and 4 Mo (2 at 3.03 and 2 at 3.06 Å)", "Al": "6 Mo at 2.77 Å and 6 W at 2.78 Å [icosahedron]"}, "lowest_mixture_of_other_formulas": [{"formula": "Mo3Al", "space_group": "Pm-3n", "share_of_atoms": 0.429, "formation_energy_eV_per_atom": -0.257, "structure_is_from": "the Materials Project"}, {"formula": "W", "share_of_atoms": 0.375}, {"formula": "Mo3Al8", "space_group": "C2/m", "share_of_atoms": 0.196, "formation_energy_eV_per_atom": -0.372, "structure_is_from": "the Materials Project"}], "energy_above_that_mixture_meV_per_atom": 14}, "structure": {"cell": {"a": 7.014, "c": 8.587}, "sites": [["W", "9d", 0.2483, 0, 0], ["Mo", "9e", 0.7485, 0, 0.5], ["Al", "6c", 0, 0, 0.2518]], "relaxed_in": "r²SCAN", "before_relaxation": {"source": "a calculated one from the Open Quantum Materials Database", "space_group": "R32", "cell": {"a": 7.057, "c": 8.642}, "sites": [["W", "9d", 0.2498, 0, 0], ["Mo", "9e", 0.7498, 0, 0.5], ["Al", "6c", 0, 0, 0.2501]]}}, "notes_on_the_results": {"notes": ["The relaxed crystal is itself among the listed phases, one from OQMD.", "No lower state came from starting with parallel spins."]}, "run_times": {"relaxation_and_ground_state": ["The learned potential PET-MAD, first guess at the structure, which DFT may not use (8 atoms): 18 s on 4 vCPUs (Intel Xeon).", "Our DFT code, r²SCAN single point, 5 runs (8 atoms): from 9 s (108 k-points, spin-polarised) to 20 s (686 k-points) on 4 vCPUs (AMD EPYC), summing to 66 s.", "Our DFT code, r²SCAN relaxation (8 atoms, 500 k-points, 5 steps): 8 s on 16 vCPUs (AMD EPYC).", "Our DFT code, r²SCAN single point with band energies (8 atoms, 500 k-points, bands at 213 k-points): 12 s on 16 vCPUs (AMD EPYC).", "Our DFT code, r²SCAN single point with density of states (8 atoms, 128 k-points, 1,024-point k-mesh for the density of states): 15 s on 4 vCPUs (AMD EPYC).", "Our DFT code, r²SCAN+SOC single point with density of states (8 atoms, 128 k-points, 1,024-point k-mesh for the density of states): 17 s on 16 vCPUs (AMD EPYC).", "Together these used 16 vCPU-minutes."]}}